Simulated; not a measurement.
{"formula": "PuOF", "space_group": "P4/nmm", "property": "electric field gradients and quadrupole couplings", "method": {"name": "r²SCAN+U (U = 1 eV on Pu)", "program": "dft", "known_error": "In our tests on 74 crystals, none a known magnet or with a U, 83 quadrupole couplings lay typically 10% from the measured ones, but small ones can be far off, and in four salts with nearly degenerate d orbitals Fe's Mössbauer splittings were mostly 1.6 to 3 times too large."}, "notes": ["The gradients are for atoms at rest. Vzz is the tensor's principal value of largest size. A coupling is the size of eQVzz/h, for the isotope's tabulated quadrupole moment Q (Stone, IAEA, INDC(NDS)-0833, 2021).", "Spin–orbit coupling is left out, which can move the gradients at and beside Pu. In our tests it moved some heavy elements' by next to nothing, and Bi's in Bi₂Se₃ by over half.", "The gradients are those of the magnetic state, whose order, uneven filling of the orbitals or slight distortion can give a site a gradient or an asymmetry that the structure's symmetry forbids. Where it makes a site's atoms differ, the largest is given. An NQR line leaves out the hyperfine field of that order, which would split it.", "The remaining notes are on the crystal's structure and ground state.", "r²SCAN+U can choose the wrong magnetic order, or give one to a crystal that really has none."], "caution": "Some of these results are doubtful; see the notes after them.", "values": {"sites": {"Pu": {"Vzz_1e21_V_per_m2": null}, "O": {"Vzz_1e21_V_per_m2": 0.93, "asymmetry": 0.28, "Vzz_axis": "at right angles to c", "isotope": "17O", "quadrupole_coupling_size_MHz": 0.578, "highest_NQR_line_MHz": 0.171}, "F": {"Vzz_1e21_V_per_m2": -0.5, "asymmetry": 0.2}}}, "structure": {"origin_choice": 2, "cell": {"a": 3.986, "c": 5.729}, "sites": [["Pu", "2c", 0.25, 0.25, 0.2157], ["O", "2a", 0.75, 0.25, 0], ["F", "2b", 0.75, 0.25, 0.5]], "relaxed_in": "r²SCAN+U (U = 1 eV on Pu)", "starting_structure": "a calculated one from the Materials Project"}, "ground_state": {"method": "r²SCAN+U", "program": "dft", "energy_above_hull_meV_per_atom": 0, "magnetic_order": "antiferromagnetic"}, "notes_on_the_results": {"notes": ["In 10²¹ V/m², Vzz comes out as +5.61 (asymmetry 0.96) at Pu. That isn't given as a value, since the f shell may be partly filled, and this calculation can't be relied on for which of its orbitals are filled.", "By Löwdin's projections, O's p orbital along the axis of Vzz holds 1.61 electrons, and the two across it 1.64 each on average. These counts move charge from anions to cations, so they compare only between sites with like neighbours, and to about 0.03 electron. In our tests an imbalance of under 0.2 electron followed the gradient poorly.", "Where the asymmetry is near 1, Vzz's sign and axis say little.", "The remaining notes are on the crystal's structure and ground state.", "The ground state's moments on plutonium are the spins alone, without the orbital moments that spin–orbit coupling brings. The real moments on plutonium, and their order, may be quite different, or they may vanish.", "An order of the f orbitals strains the crystal by up to 1.6% and shifts atoms by up to 0.05 Å, which is averaged out in the structure that is given.", "The electrons with a U may settle in several states, and this is the lowest that a search found in this cell. An order of f orbitals can distort a crystal far more here than it really does."]}, "run_times": {"this_property": ["r²SCAN+U single point with electric field gradients (6 atoms, 420 k-points, spin-polarised): 80 s on 4 vCPUs (AMD EPYC).", "r²SCAN+U single point (6 atoms, 420 k-points, spin-polarised): 82 s on 4 vCPUs (AMD EPYC).", "Together these used 11 vCPU-minutes."]}}